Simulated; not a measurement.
{"formula": "B2CS", "space_group": "I-42d", "property": "point defect", "of": {"defect": "F on S's site"}, "method": {"name": "DD-RSH-CAM supercell at one k-point, with the atoms held where r²SCAN left them after a search in PBEsol, and corrected for its size", "program": "VASP 6.6.1, with our DFT code for the band gap and the permittivities, and pydefect 0.10.1 for the correction", "known_error": "Seventeen donors' levels were 0.19 eV from measured ones on average, but the six deeper than 0.1 eV were 0.4 off and the worst 1.7."}, "notes": ["Charges from +1 to −1 were calculated, in a supercell of 96 atoms whose images lie 9.7 Å apart. There, at one mean-value k-point, away from Γ, VASP relaxed eleven defect structures with PBEsol, and then, with r²SCAN, the best at each charge that the defect held. A relaxation stops, often at its first step in the second functional, once it is predicted to gain under 4 meV more in the first or 8 meV in the second, and that gain is counted. One that runs out of steps may have up to 50 meV left. The size correction (after Kumagai and Oba) uses a static permittivity of 8.2 to 9.3 by axis.", "The remaining notes are on the crystal's structure and ground state.", "The gap in r²SCAN is typically 20 to 30% too narrow, by our tests."], "caution": "Some of these results are doubtful; see the notes after them.", "values": {"stable_charges": null, "transition_levels": null}, "structure": {"cell": {"a": 4.149, "c": 8.201}, "sites": [["B", "8d", 0.1853, 0.25, 0.125], ["C", "4a", 0, 0, 0], ["S", "4b", 0, 0, 0.5]], "relaxed_in": "r²SCAN", "starting_structure": "a calculated one from the Alexandria database"}, "ground_state": {"method": "r²SCAN", "program": "our DFT code", "energy_above_hull_meV_per_atom": 75, "magnetic_order": "none"}, "notes_on_the_results": {"notes": ["VASP then ran DD-RSH-CAM on three of the defect's structures and on the perfect cell, with the atoms held. Those are the states that were stable in r²SCAN or might become so, and the hybrid hasn't tested any other charge. The valence-band top is the perfect cell's highest level, moved by r²SCAN's step from its k-point to the true top, and the gap of 2.3 eV is DD-RSH-CAM's by our DFT code. DD-RSH-CAM's share of exact exchange falls from 100% at short range to 14% at long range, which is the inverse of the crystal's electronic permittivity, and is half way between at 0.3 Å.", "Its levels in DD-RSH-CAM aren't settled, since at a charge of 0 and −1 a carrier has a wide orbital, which in so small a cell gains up to 0.3 eV too much by exchange with itself.", "Counting from the valence-band top, the study from r²SCAN's energies, in HSE06's gap of 2.2 eV, has (+1/0) at 1.76 eV. That puts (+1/0) 0.46 eV below HSE06's conduction-band bottom.", "These further numbers aren't settled. By DD-RSH-CAM's own states, at +1, 0 and −1, (+1/0) lies 0.59 eV below the conduction-band bottom, and (0/−1) lies 0.08 eV below the conduction-band bottom. The energy of so spread an electron depends on the cell. At its one k-point, the perfect crystal's lowest empty level lies 0.39 eV above the conduction-band bottom, and the electron gains up to 0.26 eV by exchange with itself."]}, "run_times": {"this_property": ["Our DFT code, r²SCAN DFPT permittivity and Born charges with their ground state (8 atoms, 200 k-points, 11×11×11 k-mesh for the density and further k-points of its own for the field's response): 34 s on 4 vCPUs (AMD EPYC).", "Our DFT code, RPA@r²SCAN dielectric matrix at one q-point with its ground state (8 atoms, 9 k-points, 634 empty bands, 150 eV screening cutoff): 8 s on 4 vCPUs (Intel Xeon).", "Our DFT code, DD-RSH-CAM single point (8 atoms, 147 k-points): 59 s on 16 vCPUs (AMD EPYC).", "Our DFT code, DD-RSH-CAM's screened stand-in single point with band energies (8 atoms, 147 k-points, bands at 1 k-point): 3.0 min on 16 vCPUs (Intel Xeon).", "Our DFT code, r²SCAN single point (8 atoms, 128 k-points): 4 s on 4 vCPUs (Intel Xeon).", "Our DFT code, HSE06 single point with band energies (8 atoms, 147 k-points, bands at 1 k-point): 2.6 min on 16 vCPUs (Intel Xeon).", "Our DFT code, r²SCAN single point with band energies (8 atoms, 245 k-points, bands at 4 k-points): 5 s on 4 vCPUs (Intel Xeon).", "Our DFT code, r²SCAN DFPT Γ-point phonons, permittivity and Born charges with their ground state (8 atoms, 200 k-points, 11×11×11 k-mesh for the density and further k-points of its own for the field's response): 18 s on 16 vCPUs (AMD EPYC).", "pydefect, finite-size charge corrections, 12 runs: 2 to 3 s each on 4 vCPUs, summing to 32 s.", "Its runs, timed or not, include those on the perfect crystal, and the semilocal search for the defect's structures."]}}